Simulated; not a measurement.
{"formula": "Ga3AsSe3", "space_group": "Cm", "property": "Bader charges", "method": {"name": "r²SCAN+rVV10, with Bader's analysis of the density", "program": "our DFT code", "known_error": "In our tests on over 100 crystals, our DFT code's and VASP's mean charges of an element differed by 0.01 e in the median, and by about 0.3 e at most, in perchlorates, where our DFT code's match a calculation with all the electrons."}, "notes": ["Sites are numbered by element in the order of the structure's list, and are given only where an element's atoms differ by 0.05 e or more.", "A Bader charge is not an oxidation state: in a salt it's usually smaller, and in an alloy it also counts how the atoms share the space.", "Our own script averages the atoms' charges, and gives any maximum of the density on a bond between two like atoms of a non-metal or metalloid to those atoms."], "caution": "The crystal's structure or ground state is in some doubt; see the notes after the results.", "structure": {"cell": {"a": 12.975, "b": 3.88, "c": 6.787, "beta": 99.2}, "sites": [["Ga", "2a", 0, 0, 0], ["Ga", "2a", 0.2313, 0, 0.7664], ["Ga", "2a", 0.4937, 0, 0.5056], ["As", "2a", 0.4231, 0, 0.8157], ["Se", "2a", 0.1821, 0, 0.0816], ["Se", "2a", 0.6821, 0, 0.5427], ["Se", "2a", 0.9213, 0, 0.3095]], "relaxed_in": "r²SCAN+rVV10", "starting_structure": "a calculated one, made by putting other elements into a structure from the Materials Project or the Crystallography Open Database and relaxing it with the learned potential PET-OMat"}, "values": {"mean_charges_e": {"Ga": 0.96, "As": -0.76, "Se": -0.71}, "charges_of_unlike_sites_e": {"Ga1": 0.92, "Ga2": 0.98, "Ga3": 0.98}, "mean_basin_volumes_Å3": {"Ga": 15.2, "As": 28.0, "Se": 31.7}}, "ground_state": {"method": "r²SCAN+rVV10", "program": "our DFT code", "energy_above_hull_meV_per_atom": 10, "magnetic_order": "none"}, "notes_on_the_results": {"notes": ["The remaining notes are on the crystal's structure and ground state.", "At its size, the gap in r²SCAN+rVV10 is typically 20 to 40% too narrow, by our tests, and can be under half the real one."]}, "run_times": {"this_property": ["Our DFT code, r²SCAN+rVV10 single point with Bader charges (7 atoms, 240 k-points): 33 s on 4 vCPUs (AMD EPYC)."]}}